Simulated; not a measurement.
{"formula": "AgGaSe2", "space_group": "I-42d", "property": "relaxed structure and ground state", "method": {"name": "r²SCAN", "program": "dft", "in_general": "The crystal is relaxed with density functional theory in a plane-wave PAW code, using r²SCAN, a meta-GGA functional, with spin. DFT starts from a learned potential's guess (PET-MAD or PET-OMat) where that lies near the starting structure, and from the starting structure too where the guess goes far. A few collinear magnetic orders are tried wherever a moment survives, and the relaxation keeps the starting symmetry unless such an order lowers it. All this is at 0 K, for perfectly ordered crystals, without zero-point energy, spin–orbit coupling, a Hubbard U or long-range dispersion forces."}, "structure": {"cell": {"a": 6.016, "c": 10.995}, "sites": [["Ag", "4a", 0, 0, 0], ["Ga", "4b", 0, 0, 0.5], ["Se", "8d", 0.2823, 0.25, 0.125]], "relaxed_in": "r²SCAN", "starting_structure": "a measured one from the Crystallography Open Database", "before_relaxation": {"space_group": "I-42d", "cell": {"a": 5.973, "c": 10.88}, "sites": [["Ag", "4a", 0, 0, 0], ["Ga", "4b", 0, 0, 0.5], ["Se", "8d", 0.27, 0.25, 0.125]]}}, "values": {"volume_Å3_per_atom": 24.87, "density_g_per_cm3": 5.6, "formation_energy_eV_per_atom": -0.542, "cohesive_energy_eV_per_atom": 3.23, "band_gap_eV": 0.84, "least_direct_gap_eV": 0.84, "magnetic_order": "none"}, "measured": ["Measured at an unlisted temperature: a = 5.973 Å and c = 10.880 Å (Hahn et al., Zeitschrift für anorganische und allgemeine Chemie, 1953; COD 1509351). The relaxed volume is 2.5% larger. In the measured cell, the relaxed fractional coordinates put every atom within 0.08 Å of its measured place."], "notes_on_the_results": {"notes": ["Relaxed AgGaSe₂: space group I-42d, 8 atoms in the primitive cell, 24.87 Å³ per atom, 5.60 g/cm³", "Neighbours: Ag has 4 Se at 2.65 Å [AgSe₄ tetrahedron, angles 106 to 118°]. Ga has 4 Se at 2.42 Å [GaSe₄ tetrahedron]. Se has 2 Ga at 2.42 Å and 2 Ag at 2.65 Å.", "Formation energy: −0.542 eV per atom, from fcc Ag (space group Fm-3m), α-Ga (space group Cmce) and trigonal Se (space group P3_121).", "Magnetism: no moments survive from a start with parallel spins.", "Band gap (r²SCAN): 0.84 eV, direct, at Γ."]}, "run_times": {"this_calculation": ["r²SCAN single point, 3 runs (8 atoms): from 12 s (200 k-points) to 30 s (75 k-points, spin-polarised) on 4 vCPUs (Intel Xeon 6975P-C), summing to 55 s.", "r²SCAN relaxation (8 atoms, 5×5×5 k-mesh, 4 steps): 30 s on 4 vCPUs (Intel Xeon 6975P-C).", "r²SCAN single point with band energies, 2 runs (8 atoms, 5×5×5 k-mesh): 12 s (bands at 3 k-points) and 24 s (bands at 70 k-points) on 4 vCPUs (Intel Xeon).", "Together these used 8.1 vCPU-minutes."]}}